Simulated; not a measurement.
{"formula": "BaScPd2Ga2", "space_group": "P-3m1", "property": "surface energy and work function", "of": {"face": "(1 0 -1 0)", "termination": "PdGa, with BaSc at 1.29 Å beneath it as cut"}, "method": {"name": "r²SCAN on a slab", "program": "dft", "known_error": "In our r²SCAN tests, work functions were 0.2 eV too low on average and up to 0.7 (37 faces of 16 crystals), and five elements' mean surface energies within 21% of measurement; compounds' are untested."}, "notes": ["The surface stress is rough: in our test on one face of a metal, it went from 0.8 to 1.9 N/m with the mesh and the thickness.", "The slab is bare and stoichiometric. A learned potential (PET-OMat) chose its cut and starting positions, from which r²SCAN relaxed it. A reconstruction may have been missed, and no other thickness was tried."], "values": {"surface_energy_J_per_m2": 1.18, "work_function_eV": 3.77, "tensile_surface_stress_averaged_over_directions_N_per_m": -0.3, "outer_atoms_move_out_from_slab_middle_A": {"Pd": -0.25, "Ga": -0.16}}, "structure": {"cell": {"a": 4.471, "c": 7.681}, "sites": [["Ba", "1a", 0, 0, 0], ["Sc", "1b", 0, 0, 0.5], ["Pd", "2d", "1/3", "2/3", 0.3257], ["Ga", "2d", "1/3", "2/3", 0.6796]], "relaxed_in": "r²SCAN", "starting_structure": "a calculated one from the Alexandria database", "slab": {"atoms": 24, "thickness_A": 15.5, "surface_cell": {"a": 4.47, "b": 7.68, "gamma": 90.0}}}, "ground_state": {"method": "r²SCAN", "program": "dft", "energy_above_hull_meV_per_atom": 5, "magnetic_order": "none"}, "notes_on_the_results": {"notes": ["The cut breaks 11.6 Pd–Ga (2.58 Å), 5.8 Ba–Ga (3.57 Å), 5.8 Ba–Pd (3.60 Å), 5.8 Sc–Ga (2.93 Å) and 5.8 Sc–Pd (2.91 Å) bonds per nm², for the two new faces together."]}, "run_times": {"this_property": ["The learned potential PET-OMat, first guess at the structure, which DFT may not use (6 atoms): 8 s on 4 vCPUs (AMD EPYC).", "The learned potential PET-OMat, screening and relaxations of candidate slabs, 3 runs (at most 112 atoms): from 45 s (1 face) to 3.0 min (12 faces) on 16 vCPUs, summing to 4.6 min.", "r²SCAN relaxation in a fixed cell, 4 runs (cell with vacuum): from 23 s (24 atoms, 45 k-points, 5 steps) to 3.3 min (30 atoms, 45 k-points, 5 steps) on 16 vCPUs, summing to 6.7 min.", "r²SCAN single point, 6 runs: from 22 s (24 atoms, 91 k-points, cell with vacuum) to 4.2 min (60 atoms, 52 k-points, cell with vacuum) on 16 vCPUs, summing to 11 min.", "r²SCAN single point, 2 runs (6 atoms): 2.8 min (1,729 k-points) and 2.8 min (1,768 k-points) on 4 vCPUs (Intel Xeon).", "Together these used 6.4 vCPU-hours.", "These runs were for 4 cuts of its faces together."]}}